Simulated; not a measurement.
{"formula": "CsPrMo2O8", "space_group": "Pccm", "property": "lattice thermal conductivity", "of": {"temperature_K": 600}, "method": {"name": "the phonons' Boltzmann equation by relaxation times, with three-phonon and isotope scattering, and wave-like tunnelling between branches, on forces from r²SCAN", "program": "Our DFT code and phono3py 4.13, with our own scripts for the force constants", "known_error": "In our tests near 300 K, some in PBEsol, crystals that were too anharmonic for this method or had imaginary modes came out at 0.3 to 4 times the measured value."}, "notes": ["The 4f levels that are held in the core, which scatter phonons in a real crystal, are left out.", "Wavevectors q are in the reciprocal axes of the conventional cell.", "Our tests of these vibrations against measurement had no crystal with a partly filled 4f shell in the core.", "The remaining notes are on the crystal's structure and ground state.", "Pr is calculated as trivalent, with its 4f electrons held in the core, so their moment and levels are left out. Its PAW file is pslibrary's, regenerated with an added f projector that was set by agreement with VASP.", "Pr's filled 4f level can really lie above the anions' bands, and narrow the gap greatly.", "The gap in r²SCAN is usually too narrow, unless a real 4f level lies inside it."], "caution": "Some of these results are doubtful; see the notes after them.", "structure": {"cell": {"a": 5.139, "b": 9.659, "c": 8.322}, "sites": [["Cs", "2e", 0, 0, 0.25], ["Pr", "2g", 0, 0.5, 0.25], ["Mo", "4q", 0.4814, 0.2991, 0], ["O", "4q", 0.2581, 0.5711, 0], ["O", "4q", 0.376, 0.862, 0], ["O", "8r", 0.27, 0.3075, 0.1687]], "relaxed_in": "r²SCAN", "starting_structure": "a measured one from the Crystallography Open Database"}, "values": {"conductivity_W_per_m_K": null}, "ground_state": {"method": "r²SCAN", "program": "our DFT code", "energy_above_hull_meV_per_atom": 0, "magnetic_order_without_4f_moments": "none"}, "notes_on_the_results": {"notes": ["The conductivity isn't settled, since the fitted force constants give imaginary phonons, among them one of 8i cm⁻¹ at q = (0, 1/2, 0) (in the Brillouin zone of Pccm), with 31% of its kinetic energy on Cs, 29% on Mo, 21% on Pr and 20% on O, which may be the fit's error or a real instability.", "With the imaginary modes simply left out, phono3py gives 1.0 W/(m K) at 600 K, as a mean over directions, with principal values from 0.63 to 1.3. That is by relaxation times and tunnelling, and without four-phonon scattering. It may be far off, and counts as no value. In our test in DFT, five real crystals with modes of up to 110i cm⁻¹ came out at 0.3 to 1.9 times their measured conductivities.", "Its harmonic spectrum, by frozen waves, leaves it unsettled whether any mode is imaginary. The lowest came out at 5i cm⁻¹ at q = (0, 1/2, 0)."]}, "run_times": {"this_property": ["Drawing of randomly displaced supercells: 3 s on 4 vCPUs (AMD EPYC).", "Our DFT code, r²SCAN single point, 62 runs: from 10 s (72 atoms, 3 k-points) to 29 s (120 atoms, 4 k-points) on 16 vCPUs (AMD EPYC), summing to 18 min.", "Our DFT code, r²SCAN DFPT permittivity and Born charges with their ground state (24 atoms, 24 k-points): 2.1 min on 16 vCPUs (AMD EPYC).", "phono3py, harmonic phonons, after a fit of force constants to given forces (24 atoms, 225 q-points): 79 s on 16 vCPUs (Intel Xeon).", "phono3py, phonon Boltzmann transport by relaxation times with three-phonon scattering, after a fit of force constants to given forces (24 atoms, 225 q-points): 2.6 min on 16 vCPUs (Intel Xeon).", "Together these used 6.4 vCPU-hours."]}}